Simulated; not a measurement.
{"formula": "C20H16O2", "space_group": "P-1", "property": "band gap", "method": {"name": "HSE06, without phonons or spin–orbit coupling, but for the values that name the coupling", "program": "dft", "known_error": ""}, "notes": ["Coordinates of k are in the reciprocal axes of the conventional cell."], "values": {"band_gap_eV": 2.93, "gap_type": "direct", "valence_top_at": "zone-boundary point k = (0.5, −0.5, 0)", "conduction_bottom_at": "zone-boundary point k = (0.5, −0.5, 0)", "least_direct_gap_eV": 2.93, "band_gap_with_spin_orbit_eV": 2.93}, "structure": {"cell": {"a": 5.479, "b": 9.168, "c": 14.101, "alpha": 91.66, "beta": 97.54, "gamma": 105.3}, "sites": [["C", "2i", 0.0174, 0.096, 0.34], ["C", "2i", 0.0245, 0.8916, 0.2145], ["C", "2i", 0.0773, 0.9475, 0.32], ["C", "2i", 0.0815, 0.2135, 0.979], ["C", "2i", 0.0773, 0.3171, 0.6108], ["C", "2i", 0.1111, 0.2363, 0.3106], ["C", "2i", 0.0993, 0.1606, 0.6231], ["C", "2i", 0.1199, 0.7563, 0.0807], ["C", "2i", 0.1727, 0.8084, 0.1768], ["C", "2i", 0.1772, 0.0789, 0.8458], ["C", "2i", 0.1908, 0.9314, 0.5999], ["C", "2i", 0.2292, 0.1299, 0.9419], ["C", "2i", 0.2545, 0.0939, 0.5819], ["C", "2i", 0.2722, 0.4218, 0.5618], ["C", "2i", 0.305, 0.294, 0.2506], ["C", "2i", 0.341, 0.4448, 0.2251], ["C", "2i", 0.3274, 0.5775, 0.866], ["C", "2i", 0.3605, 0.7266, 0.8416], ["C", "2i", 0.4596, 0.2098, 0.2165], ["C", "2i", 0.5235, 0.5084, 0.1679], ["H", "2i", 0.0201, 0.3203, 0.3349], ["H", "2i", 0.1237, 0.2541, 0.0539], ["H", "2i", 0.2369, 0.6915, 0.0525], ["H", "2i", 0.2248, 0.5112, 0.2521], ["H", "2i", 0.2755, 0.952, 0.3482], ["H", "2i", 0.1843, 0.5272, 0.9104], ["H", "2i", 0.2272, 0.3896, 0.4848], ["H", "2i", 0.2641, 0.5385, 0.573], ["H", "2i", 0.2953, 0.0157, 0.817], ["H", "2i", 0.2427, 0.7929, 0.8674], ["H", "2i", 0.3284, 0.7837, 0.2235], ["H", "2i", 0.3851, 0.1045, 0.988], ["H", "2i", 0.3985, 0.145, 0.5379], ["H", "2i", 0.4398, 0.0949, 0.2364], ["H", "2i", 0.4644, 0.4112, 0.585], ["H", "2i", 0.4469, 0.3748, 0.8501], ["O", "2i", 0.1036, 0.6467, 0.363], ["O", "2i", 0.2902, 0.8375, 0.5696]], "relaxed_in": "r²SCAN+rVV10", "starting_structure": "a measured one from the Crystallography Open Database"}, "ground_state": {"method": "r²SCAN+rVV10", "program": "dft", "energy_above_hull_meV_per_atom": 198, "band_gap_eV": 2.13, "magnetic_order": "none"}, "notes_on_the_results": {"notes": ["Spin–orbit coupling doesn't change the gap in r²SCAN on this structure, and so is taken not to change HSE06's.", "The remaining notes are on the crystal's structure and ground state.", "Its volume ends 9% smaller than in the measured structure from which it began. The calculation leaves out thermal and zero-point expansion."]}, "run_times": {"this_property": ["HSE06 single point with band energies (76 atoms, 18 k-points, bands at 6 k-points): 28 s on 32 vCPUs (AMD EPYC).", "r²SCAN single point, 2 runs (76 atoms): 13 s (18 k-points) and 41 s (64 k-points) on 16 vCPUs (Intel Xeon).", "r²SCAN single point with band energies, 2 runs (76 atoms, 18 k-points): 30 s (bands at 38 k-points) and 33 s (bands at 70 k-points) on 16 vCPUs (Intel Xeon).", "r²SCAN+SOC single point with band energies (76 atoms, 18 k-points, with a search for the band edges over many further k-points): 44 s on 16 vCPUs (Intel Xeon).", "Together these used 58 vCPU-minutes.", "Of these, the runs added for a study of the band edges with spin–orbit coupling (methods run: r²SCAN, r²SCAN+SOC) used 43 vCPU-minutes.", "A calculation may also rest on runs that weren't added for it."]}}